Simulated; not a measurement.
{"formula": "Ba5GeSi2", "space_group": "I4/mcm", "property": "optical response and colour of a metal", "method": {"name": "r²SCAN", "program": "dft", "known_error": "In our tests on 21 metals, its reflectance near 633 nm missed the measured one by 4 percentage points in the median, but by 19 to 28 in copper, TiN and AuAl₂, and in an earlier test by 38 in VN."}, "notes": ["The spectrum is that of independent particles, without local fields or spin–orbit coupling. The free electrons' damping isn't calculated, but taken as 0.1 eV. The transitions between bands are smeared by 0.1 eV, and their lifetimes, which would smooth peaks and dips, are left out.", "A reflectance is a flat surface's at normal incidence, and the colour is that of its mirror reflection in daylight. They and ε are means over polarisations. The film is free-standing and has that mean ε, and the sunlight is AM1.5G. The sphere is far smaller than the wavelength, and a value for a range is a mean over photon energy.", "The lowest plasmon is taken as the first energy at which ε₁ rises through zero with an ε₂ under 2, or under 5 if that zero is sharp. The strongest peak of energy loss can lie far higher. Over 8 eV ε₁ often grazes zero, so the plasmon can be many eV wide, and another zero could have counted. Its energy hasn't been tested against measurement."], "structure": {"cell": {"a": 8.529, "c": 16.587}, "sites": [["Ba", "4c", 0, 0, 0], ["Ba", "16l", 0.1837, 0.6837, 0.1409], ["Ge", "4a", 0, 0, 0.25], ["Si", "8h", 0.3987, 0.8987, 0]], "relaxed_in": "r²SCAN", "starting_structure": "a calculated one from the Alexandria database"}, "values": {"unscreened_plasma_energy_of_free_electrons_eV": 1.45, "least_unscreened_plasma_energy_over_polarisations_eV": 0.81, "polarisation_of_plasmon_and_onset": "across c", "lowest_plasmon_eV": 9.41, "interband_onset_eV": null, "reflectance_percent": {"450 nm": 36, "550 nm": 46, "633 nm": 44, "650 nm": 44}, "permittivity_at_633_nm": {"ε1": 5.3, "ε2": 15}, "interband_ε2": {"0.5 eV": 8.7, "0.75 eV": 10, "1 eV": 15, "1.25 eV": 12, "1.5 eV": 16, "2 eV": 14, "3 eV": 9.7, "5 eV": 5.6}, "colour_CIELAB": {"L*": 73, "a*": -4, "b*": 9, "C*": 9}, "sunlight_absorbed_by_an_opaque_piece_percent": 57, "daylight_through_a_10_nm_film_percent": 33, "width_of_hyperbolic_range_eV": 0.0, "absorption_of_a_small_sphere_in_water_um2_per_um3": {"400 to 700 nm": 19, "700 to 1350 nm": 5.1}, "mean_interband_ε2_from_800_to_2500_nm": 13}, "ground_state": {"method": "r²SCAN", "program": "dft", "energy_above_hull_meV_per_atom": 19, "magnetic_order": "none"}, "notes_on_the_results": {"notes": ["The free electrons' plasma energy is 1.45 eV (1.7 across c and 0.8 along c). The plasmon is given for light polarised across c, where the crystal conducts best. That polarisation's ε₁ first rises through zero at 0.33 eV, but with an ε₂ of 14 that is too damped to count as a plasmon. The lowest zero that is sharp, or has little loss, is the plasmon at 9.41 eV.", "Up to 8 eV, the mean ε₂ of the transitions between bands has local peaks of 16 at 1.0 eV and 17 at 1.6 eV. For light polarised across c, the ε₂ of the transitions between bands is already over 1 at 0.3 eV, the lowest energy that is looked at, so no onset is given. A clear window, in which it stays under 1 just above the plasmon, is looked for only where the plasmon lies under 5 eV.", "The absorption of a small sphere of it in water has no strong, clear peak between 0.5 and 5 eV, but rises to 87 μm² per μm³ by 5 eV. The sphere's plasmon needs ε₁ near −3.5 and a small ε₂.", "From 3.31 eV to 3.47 eV, ε₁ is negative for one polarisation and positive for another, and that is the widest of several such stretches. But to count as hyperbolic it has to be larger in size than ε₂ in both, and no such range is 0.05 eV wide. Within that stretch it comes nearest at 3.40 eV, where ε is −0.20 + 8.0i across c and 0.21 + 7.9i along c."]}, "run_times": {"this_property": ["r²SCAN single point with independent-particle optics (16 atoms, 5×5×5 k-mesh, 281 bands, k·p interpolation between the k-points): 4.1 min on 4 vCPUs (AMD EPYC)."]}}